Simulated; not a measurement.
{"formula": "Ba2YCu4O8", "space_group": "Cmmm", "property": "relaxed structure and ground state", "method": {"name": "LAK", "program": "VASP 6.6.1", "in_general": "The crystal is relaxed with density functional theory in VASP, a plane-wave PAW code, using LAK, a meta-GGA functional, with spin. DFT starts from a learned potential's guess (PET-MAD or PET-OMat) where that lies near the starting structure, and from the starting structure too where the guess goes far. A few collinear magnetic orders are tried wherever a moment survives, and the relaxation keeps the starting symmetry unless such an order lowers it. All this is at 0 K, for perfectly ordered crystals, without zero-point energy, spin–orbit coupling, a Hubbard U or long-range dispersion forces. VASP gives the energies, forces and stresses, and our own optimiser moves the atoms and the cell, with the stress corrected for the finite cutoff.", "caveats": ["The ground state's runs didn't search the filling of the open d or f shell, so a state of lower energy, perhaps with a gap, may have been missed."]}, "structure": {"cell": {"a": 3.906, "b": 27.531, "c": 3.902}, "sites": [["Ba", "4i", 0, 0.135, 0], ["Y", "2a", 0, 0, 0], ["Cu", "4j", 0, 0.2866, 0.5], ["Cu", "4j", 0, 0.4392, 0.5], ["O", "4i", 0, 0.4475, 0], ["O", "4j", 0, 0.0522, 0.5], ["O", "4j", 0, 0.218, 0.5], ["O", "4j", 0, 0.3534, 0.5]], "relaxed_in": "LAK", "starting_structure": "a measured one from the Crystallography Open Database", "before_relaxation": {"space_group": "Cmmm", "cell": {"a": 3.871, "b": 27.231, "c": 3.84}, "sites": [["Ba", "4i", 0, 0.135, 0], ["Y", "2a", 0, 0, 0], ["Cu", "4j", 0, 0.287, 0.5], ["Cu", "4j", 0, 0.4386, 0.5], ["O", "4i", 0, 0.4475, 0], ["O", "4j", 0, 0.0521, 0.5], ["O", "4j", 0, 0.2182, 0.5], ["O", "4j", 0, 0.3544, 0.5]]}}, "values": {"volume_Å3_per_atom": 13.99, "density_g_per_cm3": 5.9, "formation_energy_eV_per_atom": -1.954, "band_gap_eV": 0.0, "magnetic_order": "antiferromagnetic", "net_spin_moment_μB_per_formula_unit": 0.0, "largest_atomic_spin_moment_μB": 0.57}, "measured": ["Measured at 295 K: a = 3.871 Å, b = 27.231 Å and c = 3.840 Å (Lightfoot et al., Acta Crystallographica C, 1991; COD 1000031). The relaxed volume is 3.7% larger. In the measured cell, the relaxed fractional coordinates put every atom within 0.03 Å of its measured place."], "notes_on_the_results": {"notes": ["Relaxed Ba₂YCu₄O₈: space group Cmmm, 15 atoms in the primitive cell, 13.99 Å³ per atom, 5.90 g/cm³", "Neighbours: Ba has 10 O (4 at 2.78, 4 at 3.00 and 2 at 3.01 Å). Y has 8 O (4 at 2.42 and 4 at 2.43 Å) [YO₈ cube]. Cu1 has 4 O (1 at 1.84, 1 at 1.89 and 2 at 1.96 Å) [CuO₄ square, angles 86 to 94°]. Cu2 has 5 O (2 at 1.96, 2 at 1.97 and 1 at 2.36 Å) [CuO₅ square pyramid]. O1 and O2 have 2 Cu at 1.96 to 1.97 Å (166 to 167° apart), 2 Y at 2.42 to 2.43 Å and 2 Ba at 3.00 Å. O3 has 3 Cu (1 at 1.89 and 2 at 1.96 Å) and 2 Ba at 3.01 Å. O4 has 2 Cu at 1.84 and 2.36 Å (180° apart) and 4 Ba at 2.78 Å. The shortest Cu–Cu distance is 2.81 Å, Y–Cu 3.23 Å, Ba–Cu 3.43 Å, Ba–Y 3.72 Å, Ba–Ba 3.90 Å and Y–Y 3.90 Å.", "Formation energy: −1.954 eV per atom, from bcc Ba (space group Im-3m), hcp Y (space group P6_3/mmc, ferromagnetic in LAK, unlike the real metal), fcc Cu (space group Fm-3m) and O₂ molecules.", "Magnetism: antiferromagnetic, with no net moment. Spins are parallel out to 3.35 Å, and opposed in all of the Cu2–Cu2 pairs at 3.90 Å and in all at 5.14 Å. The spins form alternating (111) layers, 2.7 Å apart. The pairs that O bridges at over 140° are Cu–O–Cu at 3.90 Å (166 to 167°), all opposed. The moments within atomic spheres, whose radii are about 0.4 of each atom's shortest bond and so grow with it, are Cu1 ±0.06, Cu2 ±0.57 μB.", "This is the lowest state found from nine collinear starts. On the structure relaxed from parallel spins, rougher runs with fewer k-points give the states these energies in meV per magnetic atom, by the share of Cu2–Cu2 pairs that are opposed: this order (none at 3.39 Å, all at 3.88 Å, all at 3.91 Å and half at 10.58 Å), −106; all at 3.39 Å, all at 3.88 Å, none at 3.91 Å and all at 10.58 Å, −26; none at 3.39 Å, all at 3.88 Å, none at 3.91 Å and none at 10.58 Å, −25; all at 3.39 Å, all at 3.88 Å, none at 3.91 Å and none at 10.58 Å, −24; parallel (0.4 μB on Cu), 0. With each relaxed and with the full k-points, this state lies 99 meV per magnetic atom below parallel spins. The list leaves out further states, from −23 up. The atoms that count as magnetic here are half of the Cu.", "Band gap (LAK): none, so it is a metal. The density of states at the Fermi level, averaged over about 0.1 eV, is 0.15 per eV per atom."]}, "run_times": {"this_calculation": ["VASP, LAK single point, 8 runs (15 atoms, light settings): from 4.8 min (77 k-points) to 13 min (120 k-points, spin-polarised) on 4 vCPUs (AMD EPYC), summing to 84 min.", "VASP, LAK single point, 8 runs (spin-polarised): from 8.3 min (15 atoms, 140 k-points, light settings) to 48 min (15 atoms, 196 k-points) on 16 vCPUs, summing to 2.3 h.", "VASP, LAK single point, 2 runs (30 atoms, 120 k-points, spin-polarised): 15 to 19 min each on 32 vCPUs (AMD EPYC).", "The learned potential PET-OMat, finite-difference Hessian to precondition DFT's relaxation, 8 runs: from 10 s (15 atoms) to 16 s (30 atoms) on 4 vCPUs (AMD EPYC), summing to 1.7 min.", "VASP, LAK relaxation, 4 runs (15 atoms, spin-polarised): from 18 min to 29 min (both of those: 196 k-points, 4 steps) on 16 vCPUs (AMD EPYC), summing to 87 min.", "VASP, LAK relaxation, 4 runs (30 atoms, spin-polarised): from 22 min (48 k-points, 4 steps) to 67 min (120 k-points, 4 steps) on 32 vCPUs, summing to 2.6 h.", "VASP, LAK single point with band energies (30 atoms, 120 k-points, bands at 106 k-points, spin-polarised): 46 min on 32 vCPUs (AMD EPYC).", "Together these used 192 vCPU-hours."]}}